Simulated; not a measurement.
{"material": "amorphous Hf₈₂Zr₁₈ oxide", "nominal_atomic_percent": {"Hf": 27.33, "O": 66.67, "Zr": 6.0}, "how_its_cells_were_made": "The learned potential PET-MAD-S 1.6 cooled 6 melts of about 100 atoms (starting temperature 4000 to 4400 K) at 89 to 290 K/ps, with its pressure corrected to DFT's, to 45% of their starting temperature, and then to 300 K in a few ps. VASP, in r²SCAN+rVV10 without spin, then relaxed each glass's atoms and volume at 0 K. Springs kept the hot anions from pairing. So fast a quench leaves more disorder than a real glass has, and the composition may really crystallise or unmix.", "cells": 6, "density": {"method": "The volume that VASP's r²SCAN+rVV10 gave after the learned potential's quench.", "known_error": "It was 4% from the measured density (root mean square) in 45 oxide glasses and dense films.", "g_per_cm3": 8.8}, "thermal_conductivity": {"method": "Calculated by the harmonic theory of Allen and Feldman, in r²SCAN+rVV10 without spin, by our plane-wave PAW DFT code. That relaxed each cell's atoms again at its volume, to 0.003 eV/Å, and found its force constants by perturbation theory, at 500 eV and Γ. They were interpolated to 4×4×4 wavevectors, with the long-ranged forces of the Born charges. A mode's diffusivity sums its couplings to the others by the heat flux, and we gave that sum's delta function a Gaussian's standard deviation of 1.1 to 1.2 meV, which is four spacings of the lower half of the modes. The modes have Bose–Einstein statistics, and the structure is frozen at every temperature. Anharmonicity, the long free paths of sound waves, any electrons' heat and a film's interfaces are left out.", "known_error": "It usually reads low, and it failed its check on films. For about 55 bulk oxide glasses at room temperature, it gave a median 0.8 of the measured value, and 0.65 to 1.1 for eight in ten. About a quarter of those were measured as diffusivities, which we multiplied by our own heat capacities. For 19 oxide and nitride films the median was 0.8 too, but that range was 0.5 to 1.6, and it predicted the changes between one laboratory's films no better than assuming none. In–Zn and In–Ga–Zn oxides read 0.45 to 0.75, and no oxide of Hf or Zr could be checked. Other temperatures are nearly unchecked, and the cold values can be much lower still, as Si₃N₄'s was at 100 K.", "numerical_tests": "In tests on three to fourteen oxide cells each, other k-points, a higher cutoff or HSE06 moved the value at 300 K by under 2%. Twice the atoms moved Al₂O₃'s by 2%, and SiO₂'s by −1 ± 8%. VASP's force constants, with our own sum, agreed within 3% in two cells.", "cautions": ["Some of these results are doubtful; see the notes after them."], "at_300_k_w_per_m_k": 0.89, "its_standard_error_over_the_cells": 0.01, "by_cell_at_300_k_w_per_m_k": {"1": 0.888, "2": 0.905, "3": 0.895, "4": 0.91, "5": 0.83, "6": 0.914}, "thermal_diffusivity_at_300_k_mm2_per_s": 0.347, "by_temperature_w_per_m_k": {"100 K": 0.431, "150 K": 0.6, "200 K": 0.729, "250 K": 0.823, "300 K": 0.89, "400 K": 0.975, "500 K": 1.02, "600 K": 1.05}, "notes_on_the_results": {"cautions": ["In cell 6, some interpolated modes away from Γ are imaginary, and are left out."]}}, "minimum_thermal_conductivity": {"method": "Cahill and Pohl's formula, for comparison, with the speeds of sound from Voigt's averages of VASP's r²SCAN+rVV10 elastic constants. For those a learned potential proposed how the ions follow a strain.", "known_error": "For about 75 oxides and nitrides, the value at 300 K was a median 1.0 times the measured one, and 0.7 to 1.6 for eight in ten. Such cells' Young's moduli average about a fifth under the measured ones, so the speeds are probably a tenth low.", "longitudinal_and_transverse_speeds_km_per_s": [4.99, 2.56], "at_300_k_w_per_m_k": 0.95, "at_high_temperature_w_per_m_k": 1.1}, "thermodynamics": {"method": "Our harmonic sums over the same r²SCAN+rVV10 modes of our DFT code, at constant volume.", "known_error": "They weren't checked against measurements. They leave out anharmonicity, expansion, the glass transition and the configurational entropy.", "heat_capacity_j_per_g_k": {"100 K": 0.121, "150 K": 0.182, "200 K": 0.229, "250 K": 0.265, "300 K": 0.291, "400 K": 0.324, "500 K": 0.343, "600 K": 0.355}, "vibrational_entropy_at_300_k_j_per_k_and_mole_of_atoms": 20.1, "zero_point_energy_mev_per_atom": 67.7}, "vibrations": {"method": "Our sums over the same harmonic r²SCAN+rVV10 modes and Allen–Feldman diffusivities of our DFT code, with the cells pooled. A participation ratio is 1 where all atoms share a mode's energy equally.", "known_error": "They weren't checked against measurements. In four cells of various glasses, VASP's wavenumbers agreed within about 5 cm⁻¹ (root mean square). So small a cell describes the lowest band poorly, and overstates a localised mode's participation ratio.", "columns": ["per cent of the modes", "their mean diffusivity in mm²/s", "per cent of the conductivity at 300 K", "their mean participation ratio at Γ", "per cent of the infrared intensity at Γ, by the Born charges of every cell"], "by_wavenumber_per_cm": {"0 to 50": [1.8, 0.81, 5.6, 0.19, 0.2], "50 to 100": [7.8, 0.482, 14.1, 0.24, 0.8], "100 to 150": [10.0, 0.412, 15.1, 0.26, 1.5], "150 to 200": [9.0, 0.355, 11.5, 0.33, 3.2], "200 to 250": [8.3, 0.273, 7.8, 0.37, 6.6], "250 to 300": [7.6, 0.283, 7.1, 0.36, 12.9], "300 to 350": [6.7, 0.305, 6.4, 0.36, 15.2], "350 to 400": [6.5, 0.327, 6.2, 0.35, 13.8], "400 to 450": [6.9, 0.328, 6.2, 0.35, 12.3], "450 to 500": [7.1, 0.309, 5.5, 0.34, 10.3], "500 to 550": [6.6, 0.3, 4.6, 0.31, 7.6], "550 to 600": [5.8, 0.293, 3.6, 0.29, 5.9], "600 to 650": [4.4, 0.296, 2.4, 0.28, 3.5], "650 to 700": [3.2, 0.296, 1.6, 0.3, 2.0], "700 to 750": [3.6, 0.265, 1.4, 0.24, 1.5], "750 to 800": [3.0, 0.165, 0.7, 0.16, 1.5], "800 to 850": [1.3, 0.091, 0.1, 0.07, 1.1], "850 to 900": [0.3, 0.109, 0.0, 0.04, 0.2]}}, "dielectric_response": {"method": "Perturbation theory in r²SCAN+rVV10 by our DFT code, on a shifted 2×2×2 mesh, with the ions' part from the harmonic modes at Γ. One soft mode can dominate that part in a cell, so these are medians over every cell.", "known_error": "These weren't themselves checked against measurements. In 356 oxide cells both constants were a median 2% above those of a method in VASP, whose static constant erred by about 25% against measured oxides. That one was 1.6 to 1.8 times too high for five of nine films with much La or Zr, and only 0.4 to 0.6 of the four highest measured constants, those of Nb₂O₅, SrTa₂O₆, LaLuO₃ and a bismuth borate.", "electronic_dielectric_constant": 4.51, "static_dielectric_constant": 21.9, "mean_born_charges_e": {"Hf": 5.03, "O": -2.52, "Zr": 5.11}}, "notes_on_the_results": {"remarks": ["1 of the 6 melts showed Bragg peaks at first, and ended amorphous only when cooled again, faster."]}, "run_times": ["r²SCAN+rVV10 relaxation, perturbation theory with a field and Allen–Feldman sums in our DFT code, 6 runs (99 to 102 atoms): 783 to 927 s each on 16 vCPUs (AMD EPYC)."]}